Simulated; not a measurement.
{"formula": "Tl2IF5", "space_group": "P-1", "property": "one free layer's structure and bands, and the energy to peel it off the crystal", "method": {"name": "r²SCAN+rVV10, with HSE06 for the gap that is marked so", "program": "dft", "known_error": "In our tests its exfoliation energies lay within the wide scatter of measurements for three crystals and 35% under the one measurement for a fourth, the gaps of 11 monolayers were on average a fifth narrower than tunnelling spectra give on a substrate (which itself narrows them), and the ionisation energies of three dichalcogenides were within 0.15 eV of the usual values on a substrate, so that with the narrow gaps their affinities came out 0.4 to 0.6 eV too large, while wide-gap BN's ionisation energy was 1.5 eV too small. Those tests were all without HSE06."}, "notes": ["Energies are for each Å² that the layer has in the crystal.", "Here k is in the reciprocal vectors of the layer's cell.", "The layer's other figures leave out spin–orbit coupling.", "The layer was relaxed with about 14 Å of vacuum between its images, keeping its symmetry, and wasn't tested for distortions or unstable vibrations. Its cell is converged to about 0.3% by its stress, with any steps made between relaxations in fixed cells.", "The space group and the ground state are the bulk crystal's, as are the sizes of the errors in the later notes, though their warnings about the method hold for the layer too.", "The remaining notes are on the crystal's structure and ground state.", "The gap of a halide in r²SCAN+rVV10 is typically 25 to 35% too narrow, by our tests."], "caution": "Some of these results are doubtful; see the notes after them.", "values": {"exfoliation_energy_meV_per_Å2": 26.0, "exfoliation_energy_meV_per_atom": 85, "layer_band_gap_eV": 3.07, "layer_gap_is_direct": null, "layer_least_direct_gap_eV": 3.16, "layer_least_direct_gap_at": "k = (0, 0.5)", "layer_band_gap_hse06_eV": 3.92, "layer_band_gap_with_spin_orbit_eV": 3.0, "layer_ionisation_energy_eV": 6.06, "layer_electron_affinity_eV": 2.99, "layer_magnetic_order": "none", "layer_thickness_between_outermost_nuclei_Å": 3.65, "layer_strain_when_freed_percent": {"least": -3.8, "greatest": -1.4}, "layer_spacing_in_the_crystal_Å": 5.8, "shortest_contact_between_layers_Å": 2.99}, "structure": {"free_layer": {"layer_group_in_its_standard_setting": "p112/m", "cell": {"a": 3.55, "b": 7.036, "gamma": 97.4}, "columns": ["element", "x", "y", "height_Å"], "atoms": [["Tl", 0.5, 0.5, -1.827], ["Tl", 0.5, 0.5, 1.827], ["I", 0.0, 0.0, 0.0], ["F", 0.1581, 0.8289, -1.492], ["F", 0.8419, 0.1711, -1.492], ["F", 0.0, 0.5, 0.0], ["F", 0.1581, 0.8289, 1.492], ["F", 0.8419, 0.1711, 1.492]], "relaxed_in": "r²SCAN+rVV10"}, "bulk_crystal": {"cell": {"a": 3.632, "b": 6.598, "c": 7.136, "alpha": 116.66, "beta": 82.43, "gamma": 91.59}, "sites": [["Tl", "2i", 0.4522, 0.3295, 0.6439], ["I", "1a", 0, 0, 0], ["F", "1g", 0, 0.5, 0.5], ["F", "2i", 0.1372, 0.0133, 0.2738], ["F", "2i", 0.2094, 0.3087, 0.0521]], "relaxed_in": "r²SCAN+rVV10", "starting_structure": "a calculated one from the Alexandria database"}}, "ground_state": {"method": "r²SCAN+rVV10", "program": "dft", "energy_above_hull_meV_per_atom": 123, "magnetic_order": "none"}, "notes_on_the_results": {"notes": ["The layer's gap comes out indirect, with its valence top at k = (0, 0.5) and its conduction bottom at k = (0.5, −0.5), but by under 0.1 eV, too little for the method to settle.", "In HSE06, by the DFT code, at the same positions and without spin–orbit coupling, the layer's gap is 3.92 eV, indirect by 0.14 eV. The crystal's gap in HSE06 is 3.34 eV.", "In the DFT code's r²SCAN+rVV10, the layer's gap is 3.00 eV with spin–orbit coupling and 3.07 eV without.", "The shortest contact between the crystal's layers is Tl–F, which may be partly a chemical bond, unlike those in the van der Waals crystals of our tests.", "The remaining notes are on the crystal's structure and ground state.", "The crystal's relaxation moved far from the starting structure."]}, "run_times": {"this_property": ["r²SCAN+rVV10 single point, 6 runs (8 atoms): from 7 s to 20 s (both of those: 140 k-points) on 4 vCPUs, summing to 72 s.", "r²SCAN+rVV10 relaxation in a fixed cell, 8 runs (8 atoms, 28 k-points, cell with vacuum): from 4 s (3 steps) to 8 s (4 steps) on 16 vCPUs, summing to 50 s.", "r²SCAN+rVV10 single point with band energies, 3 runs (8 atoms, cell with vacuum): from 8 s (24 k-points, bands at 59 k-points) to 10 s (28 k-points, bands at 59 k-points) on 16 vCPUs (Intel Xeon), summing to 27 s.", "r²SCAN+rVV10 single point with band energies, 3 runs (8 atoms, cell with vacuum): from 14 s (28 k-points, bands at 10 k-points) to 44 s (24 k-points, bands at 36 k-points) on 4 vCPUs (Intel Xeon), summing to 93 s.", "HSE06 single point with band energies, 2 runs (8 atoms, bands at 5 k-points): 8 s (18 k-points) and 8 s (72 k-points) on 16 vCPUs (AMD EPYC).", "r²SCAN+rVV10+SOC single point with band energies (8 atoms, 18 k-points, bands at 12 k-points): 8 s on 16 vCPUs (Intel Xeon).", "Together these used 38 vCPU-minutes."]}}